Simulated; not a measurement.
{"formula": "MgInF3", "space_group": "C2/m", "property": "point defect", "of": {"defect": "Mg vacancy"}, "method": {"name": "r²SCAN+rVV10 supercell at one k-point, searched from several starting structures in PBEsol, corrected for its size, and set against HSE06's band edges", "program": "VASP 6.6.1, with our DFT code for the band edges and the permittivity, and pydefect 0.10.1 for the correction"}, "notes": ["Charges from +2 to −2 were calculated, in a supercell of 50 atoms whose images lie 9.6 Å apart. There, at one mean-value k-point, away from Γ, VASP relaxed 31 defect structures with PBEsol, and then, with r²SCAN+rVV10, the best at each charge that the defect held. A relaxation stops, often at its first step in the second functional, once it is predicted to gain under 4 meV more in the first or 8 meV in the second, and that gain is counted. One that runs out of steps may have up to 50 meV left. The size correction (after Kumagai and Oba) uses a static permittivity of 6 to 40 by axis.", "Only the nearest neighbours are listed, so longer bonds may be left out.", "The remaining notes are on the crystal's structure and ground state.", "The gap of a halide in r²SCAN+rVV10 is typically 25 to 35% too narrow, by our tests."], "caution": "Some of these results are doubtful; see the notes after them.", "values": {"stable_charges": null, "transition_levels": null, "formation_energy_with_fermi_level_at_valence_band_top_eV": null, "formation_energy_with_fermi_level_in_mid_gap_eV": null}, "structure": {"cell": {"a": 9.688, "b": 3.886, "c": 8.736, "beta": 105.75}, "sites": [["Mg", "4i", 0.1296, 0, 0.4344], ["In", "4i", 0.3538, 0, 0.15], ["F", "4i", 0.0815, 0, 0.6466], ["F", "4i", 0.1574, 0, 0.2267], ["F", "4i", 0.3429, 0, 0.5394]], "relaxed_in": "r²SCAN+rVV10", "starting_structure": "a calculated one from the Alexandria database"}, "ground_state": {"method": "r²SCAN+rVV10", "program": "our DFT code", "energy_above_hull_meV_per_atom": 94, "magnetic_order": "none"}, "notes_on_the_results": {"notes": ["The perfect crystal gains by a distortion that a defect or a carrier set off in another calculation, so it is probably unstable at 0 K, and these numbers are for the undistorted form.", "The band edges are HSE06's, by our DFT code, 2.9 eV apart. Aligned by the mean electrostatic potential, HSE06's valence-band top lies 0.21 eV below r²SCAN+rVV10's, and its conduction-band bottom 0.21 eV above r²SCAN+rVV10's, whose gap is 2.46 eV with the supercell's settings. Unless it is said below, a deep level stays put while those edges move, so its depth changes by that edge's shift.", "The defect's levels aren't settled, since at a charge of +2, +1 and 0 the whole cell rearranged. Started from the same rearrangement, the perfect supercell gains nothing that matters in PBEsol, so the rearrangement is the defect's own, and reaches too far for this cell.", "The study goes on without counting those runs of the defect, so none of the numbers below is settled. That leaves no calculated state at a charge of +2 and +1, though one there may be stable. It may lie far lower, so any formation energy below may be far too high, and any charge beyond those that were calculated is a guess. As the Fermi level rises through the gap, the defect's charge goes from 0 to −2. (0/−2) lies 1.72 eV above the valence-band top and 1.17 eV below the conduction-band bottom. It takes more than one electron at once (negative U), and there the charge −1 lies 0.26 eV higher.", "At a charge of −2, its 6 nearest F (at first 1.90 to 2.03 Å away) move by 0.1 to 0.4 Å outwards. At a charge of 0, one F atom nearby moves 3.0 Å away from the site, and then has 1 In at 1.99 Å.", "Formation energy, not settled: 1.04 eV with the Fermi level in mid-gap (1.04 eV at the valence-band top and −1.29 eV at the conduction-band bottom), under the conditions of growth that favour the defect most, with a chemical potential, counted from the element at 0 K, of −4.04 eV for Mg, in equilibrium with elemental In, solid MgF₂ from the Materials Project and solid InF₃ (structure by analogy). Where the energy is below zero, the defect would form until it had moved the Fermi level. These energies put the crystal 94 meV per atom above its competing phases of other formulas, so it is taken as level with them, which narrows the chemical potentials' range or fixes them.", "At a charge of −2 the defect can capture a hole from the valence-band top, which frees 1.46 eV. Its luminescence isn't settled, since its levels aren't, so these numbers are only for information. The atoms then move, by 9.9 amu^½ Å in mass-weighted distance, and give 1.25 eV to phonons, so the emission peaks at 0.21 eV. Of that relaxation, 0.48 eV is the correction for the cell's size, mostly for the ions' polarisation beyond it. The motion and its forces are only those within the cell. By the forces that set off that motion, the phonons' mean energy is 16 meV, and so the Huang–Rhys factor is 79. That makes the band 0.33 eV wide at half its height in the cold, and 0.61 eV at 300 K. The two states' parabolas cross 0.01 eV up, which is the classical barrier to capture without light. Any error in HSE06's gap passes into these energies. This capture is at the level (−1/−2), 1.46 eV above the valence-band top and 1.43 eV below the conduction-band bottom. That isn't among the levels above, since the state at a charge of −1 misses being stable by 0.26 eV where it comes nearest. In that state, with one unpaired electron and 57% of the atoms' spin on one In, its 6 nearest F (at first 1.90 to 2.03 Å away) move by up to 0.7 Å outwards.", "At a charge of +2, +1 and 0 at least one starting structure didn't settle, or rearranged the whole cell, and is left out. At a charge of 0 or above, the vacancy's holes can bond the anions around it in many ways. So further starting structures brought those anions together, or moved one towards the empty site. The most promising new structures, if any, were also relaxed in r²SCAN+rVV10, and count where it finds them clearly lower. A still lower one isn't ruled out.", "These further numbers aren't settled. States at a charge of +2, +1 and 0 aren't counted, since the whole cell rearranged. If they are counted, then by r²SCAN+rVV10's own states, at +2, +1, 0, −1 and −2, (+2/0) lies 1.02 eV above the valence-band top, (0/−2) lies 0.79 eV below the conduction-band bottom and the uncounted state at a charge of +1 misses being stable by 0.86 eV. The formation energy in mid-gap is then 0.29 eV, under the conditions of growth that favour the defect most."], "on_the_method": {"known_error": "This sort of defect wasn't checked systematically, but donors' levels deeper than 0.1 eV were 0.4 eV from measured ones on average, and anion vacancies' 0.6 eV; formation energies were 0.5 eV off for Schottky and Frenkel pairs, nearly all in halides, and a like calculation of neutral oxygen vacancies was 0.8 eV off."}}, "run_times": {"this_property": ["Our DFT code, r²SCAN single point, 2 runs (10 atoms): 9 s (60 k-points) and 18 s (240 k-points) on 4 vCPUs (AMD EPYC).", "Our DFT code, r²SCAN single point with band energies, 3 runs (10 atoms, 60 k-points): from 7 s (bands at 30 k-points) to 18 s (bands at 114 k-points) on 4 vCPUs (AMD EPYC), summing to 36 s.", "Our DFT code, HSE06 single point with band energies (10 atoms, 60 k-points, bands at 4 k-points): 55 s on 16 vCPUs (Intel Xeon).", "Our DFT code, r²SCAN single point with band energies (10 atoms, 144 k-points, bands at 4 k-points): 10 s on 4 vCPUs (Intel Xeon).", "Our DFT code, r²SCAN DFPT Γ-point phonons, permittivity and Born charges with their ground state (10 atoms, 98 k-points, further k-points of its own for the field's response): 55 s on 16 vCPUs (Intel Xeon).", "pydefect, finite-size charge corrections, 26 runs: 2 s each on 4 vCPUs (AMD EPYC), summing to 52 s.", "Its runs, timed or not, include those on the perfect crystal, and any on an element, but not those behind its hull of competing phases."]}}